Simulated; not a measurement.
{"material": "amorphous La₄₃Ga₃₇Nb₂₀ oxide", "nominal_atomic_percent": {"Ga": 13.7, "La": 15.93, "Nb": 7.41, "O": 62.96}, "how_its_cells_were_made": "The learned potential PET-MAD-S 1.6 cooled 6 melts of about 101 atoms (starting temperature 3500 to 4100 K) at 78 to 89 K/ps, with its pressure corrected to DFT's, to 45% of their starting temperature, and then to 300 K in a few ps. VASP, in r²SCAN+rVV10 without spin, then relaxed each glass's atoms and volume at 0 K. Springs kept the hot anions from pairing. So fast a quench leaves more disorder than a real glass has, and the composition may really crystallise or unmix.", "cell": "Number 2 of 6. One cell's values scatter about the glass's.", "atoms_in_the_cell": {"Ga": 14, "La": 17, "Nb": 7, "O": 64}, "structure": {"method": "A learned potential's quench, last relaxed in r²SCAN+rVV10 by our DFT code.", "cubic_cell_side_angstrom": 11.431, "positions_angstrom": {"Ga": [[3.65, 3.29, 3.66], [10.91, 6.89, 5.6], [2.16, 6.01, 4.8], [4.74, 7.34, 4.1], [10.45, 9.93, 6.61], [9.62, 9.02, 3.69], [11.38, 3.94, 5.73], [3.73, 10.61, 9.93], [1.24, 10.96, 7.86], [10.51, 2.71, 1.17], [1.78, 1.74, 9.66], [7.77, 6.73, 4.86], [7.24, 10.68, 9.42], [0.99, 2.07, 3.56]], "La": [[2.74, 3.18, 6.91], [6.72, 1.15, 0.7], [10.44, 5.88, 2.45], [9.79, 2.11, 8.12], [2.53, 7.47, 8.12], [3.43, 7.78, 1.16], [1.61, 9.38, 4.3], [8.12, 4.9, 10.46], [0.23, 4.77, 9.75], [10.17, 11.3, 10.94], [4.25, 4.07, 10.86], [9.8, 0.52, 3.15], [2.28, 0.18, 1.33], [5.53, 5.48, 6.84], [7.65, 8.55, 1.16], [5.84, 1.7, 5.15], [5.94, 9.45, 6.82]], "Nb": [[6.26, 4.9, 2.11], [5.48, 7.13, 9.98], [5.15, 10.43, 2.97], [8.52, 3.58, 4.5], [9.02, 7.86, 8.64], [6.39, 2.05, 8.45], [0.02, 8.05, 11.36]], "O": [[9.79, 3.03, 5.83], [3.43, 5.44, 7.62], [7.94, 9.55, 8.13], [9.68, 6.16, 8.89], [1.32, 7.12, 6.07], [1.1, 2.62, 5.28], [2.35, 2.71, 2.48], [5.52, 2.14, 10.14], [10.02, 8.82, 9.84], [3.42, 4.71, 4.9], [7.23, 7.29, 6.52], [6.53, 3.65, 0.69], [0.42, 5.31, 4.52], [10.75, 4.43, 0.67], [0.35, 4.14, 7.5], [5.4, 10.66, 9.12], [0.82, 0.19, 3.55], [7.79, 10.47, 11.15], [7.6, 3.41, 8.32], [3.02, 0.81, 10.6], [5.37, 8.45, 2.73], [4.69, 0.59, 2.04], [0.1, 1.18, 1.1], [0.5, 9.83, 0.17], [10.68, 2.87, 3.11], [5.1, 2.95, 7.32], [4.58, 5.46, 1.52], [7.51, 7.34, 9.76], [6.14, 6.08, 4.06], [4.95, 7.89, 8.39], [7.24, 6.15, 1.05], [3.71, 6.53, 10.46], [8.3, 7.81, 3.47], [4.45, 7.85, 5.82], [9.4, 5.78, 5.1], [9.78, 3.55, 9.8], [10.11, 8.1, 6.89], [8.29, 4.62, 2.93], [10.73, 11.1, 8.0], [3.41, 9.78, 0.09], [2.29, 3.5, 9.77], [11.43, 1.5, 9.8], [3.2, 9.92, 2.79], [0.99, 7.2, 1.29], [9.84, 7.3, 0.63], [2.92, 7.19, 3.59], [6.91, 10.67, 2.31], [7.08, 3.93, 5.52], [9.59, 10.32, 5.03], [7.99, 0.97, 9.4], [11.09, 7.95, 4.03], [5.34, 10.72, 4.78], [6.65, 0.7, 7.11], [8.96, 1.62, 1.01], [2.53, 9.9, 8.68], [0.85, 7.16, 9.9], [5.58, 8.23, 0.01], [2.03, 1.16, 7.9], [9.7, 9.91, 2.09], [7.98, 1.89, 3.94], [5.87, 5.25, 9.59], [0.91, 9.95, 6.36], [3.68, 2.0, 4.98], [5.44, 3.39, 3.17]]}}, "density": {"method": "The volume that VASP's r²SCAN+rVV10 gave after the learned potential's quench.", "known_error": "It was 4% from the measured density (root mean square) in 45 oxide glasses and dense films.", "g_per_cm3": 5.57}, "thermal_conductivity": {"method": "Calculated by the harmonic theory of Allen and Feldman, in r²SCAN+rVV10 without spin, by our plane-wave PAW DFT code. That relaxed the cell's atoms again at its volume, to 0.003 eV/Å, and found its force constants by perturbation theory, at 500 eV and Γ. They were interpolated to 4×4×4 wavevectors, with the long-ranged forces of the Born charges. A mode's diffusivity sums its couplings to the others by the heat flux, and we gave that sum's delta function a Gaussian's standard deviation of 0.91 meV, which is four spacings of the lower half of the modes. The modes have Bose–Einstein statistics, and the structure is frozen at every temperature. Anharmonicity, the long free paths of sound waves, any electrons' heat and a film's interfaces are left out.", "known_error": "It usually reads low, and it failed its check on films. For about 55 bulk oxide glasses at room temperature, it gave a median 0.8 of the measured value, and 0.65 to 1.1 for eight in ten. About a quarter of those were measured as diffusivities, which we multiplied by our own heat capacities. For 19 oxide and nitride films the median was 0.8 too, but that range was 0.5 to 1.6, and it predicted the changes between one laboratory's films no better than assuming none. In–Zn and In–Ga–Zn oxides read 0.45 to 0.75, and no oxide of Hf or Zr could be checked. Other temperatures are nearly unchecked, and the cold values can be much lower still, as Si₃N₄'s was at 100 K.", "cautions": ["Some of these results are doubtful; see the notes after them."], "at_300_k_w_per_m_k": 0.711, "along_x_y_and_z_at_300_k_w_per_m_k": [0.721, 0.694, 0.719], "by_temperature_w_per_m_k": {"100 K": 0.415, "150 K": 0.535, "200 K": 0.616, "250 K": 0.672, "300 K": 0.711, "400 K": 0.76, "500 K": 0.787, "600 K": 0.803}, "notes_on_the_results": {"cautions": ["In this cell, some interpolated modes away from Γ are imaginary, and are left out."]}}, "dielectric_response": {"method": "Perturbation theory in r²SCAN+rVV10 by our DFT code, on a shifted 2×2×2 mesh, with the ions' part from the harmonic modes at Γ. One soft mode can dominate that part in a cell.", "known_error": "These weren't themselves checked against measurements. In 356 oxide cells both constants were a median 2% above those of a method in VASP, whose static constant erred by about 25% against measured oxides. That one was 1.6 to 1.8 times too high for five of nine films with much La or Zr, and only 0.4 to 0.6 of the four highest measured constants, those of Nb₂O₅, SrTa₂O₆, LaLuO₃ and a bismuth borate.", "electronic_dielectric_constant": 3.99, "static_dielectric_constant": 19.4, "mean_born_charges_e": {"Ga": 2.83, "La": 4.19, "Nb": 5.24, "O": -2.31}}, "run_times": ["r²SCAN+rVV10 relaxation, perturbation theory with a field and Allen–Feldman sums in our DFT code (102 atoms): 709 s on 16 vCPUs (AMD EPYC)."]}